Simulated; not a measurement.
{"formula": "Ag4Zn6F19", "space_group": "C2", "property": "magnetic ground state among collinear orders", "method": {"name": "r²SCAN", "program": "dft", "known_error": "On oxides and halides that come out as metals without a U in our tests, it told rightly whether a magnet has a net moment or is an antiferromagnet in 25 of 44, and gave moments to 32 of 38 that have no magnetic order. Its competing phases and elements may have used any of our builds. Put on one zero, their energies agreed within 0.13 meV per atom in nine of ten, but about one magnetic run in fifty ended in another state."}, "notes": ["The moments are spins alone, and a site's is that within a sphere whose radius is about 0.4 of its atom's shortest bond.", "A label such as Ag1 counts that element's sites, in the structure's order.", "Without a U, r²SCAN can turn an insulating oxide or halide with moments into a metal.", "r²SCAN can give a metal moments that are too large, or that the real one lacks, and can choose the wrong order."], "caution": "Some of these results are doubtful; see the notes after them.", "structure": {"cell": {"a": 12.798, "b": 9.151, "c": 9.109, "beta": 133.48}, "sites": [["Ag", "4c", 0.1452, 0, 0.5026], ["Ag", "4c", 0.1593, 0.2489, 0.8167], ["Zn", "2a", 0, 0.3138, 0], ["Zn", "2a", 0, 0.9641, 0], ["Zn", "4c", 0.0077, 0.637, 0.178], ["Zn", "4c", 0.1923, 0.6328, 0.6891], ["F", "2b", 0, 0.2048, 0.5], ["F", "2b", 0, 0.5591, 0.5], ["F", "2b", 0, 0.8976, 0.5], ["F", "4c", 0.0123, 0.1383, 0.865], ["F", "4c", 0.0355, 0.4279, 0.851], ["F", "4c", 0.0482, 0.8497, 0.2273], ["F", "4c", 0.1481, 0.6353, 0.1396], ["F", "4c", 0.1658, 0.698, 0.8692], ["F", "4c", 0.1964, 0.5983, 0.4745], ["F", "4c", 0.2107, 0.3165, 0.2522], ["F", "4c", 0.213, 0.9508, 0.1674]], "relaxed_in": "r²SCAN", "starting_structure": "a calculated one from the Alexandria database"}, "values": {"magnetic_order": "ferromagnetic", "kind_of_order_is_decided_in_this_method": true, "net_moment_μB_per_formula_unit": 3.0, "magnetisation_T": 0.09, "site_moments_μB": {"Ag1": 0.45, "Ag2": 0.41, "F1": 0.17, "F3": 0.21, "F4": 0.04, "F7": 0.04, "F9": 0.08, "F8": 0.07, "F10": 0.03, "F6": 0.04}, "spin_polarisation_at_fermi_level_percent": -100, "whole_band_gap_of_the_insulating_spin_eV": 3.46, "list_of_orders_from_another_structure_or_filling": [{"order": "parallel spins", "energy_meV_per_magnetic_atom": 0}, {"order": "spins opposed in none of the Ag–Ag pairs at 3.79 Å and all at 5.27 Å", "energy_meV_per_magnetic_atom": 20}, {"order": "spins opposed in none of the Ag–Ag pairs at 3.79 Å and half at 5.27 Å", "energy_meV_per_magnetic_atom": 24}, {"order": "spins opposed in half of the Ag–Ag pairs at 3.79 Å and 7/12 at 5.27 Å", "energy_meV_per_magnetic_atom": 24}]}, "ground_state": {"method": "r²SCAN", "program": "dft", "energy_above_hull_meV_per_atom": 87}, "notes_on_the_results": {"notes": ["By their coarse meshes of k-points, the list's energies can be several meV off.", "The runs in the list of orders had another structure, spin state or filling of the orbitals than the ground state, so their energies don't measure the coupling of its spins.", "The polarisation is averaged over about 0.1 eV, and is negative since it favours the minority spin.", "The crystal's relaxation began in space group I23 with 29 atoms in the primitive cell, and didn't keep that symmetry.", "The pairs that F bridges at over 140° are Ag–F–Ag at 4.19 Å (158°).", "This is the lowest state found from 16 collinear starts. The list's distances and energies, per Ag, are from rougher runs with fewer k-points, on the structure to which parallel spins first relaxed. With the two compared states relaxed and with the full k-points, the best other state (spins opposed in half of the pairs at 3.79 Å and 7/12 at 5.27 Å) lies 10.9 meV per Ag higher. The list leaves out further states, from +25 up.", "Parallel spins gain 208 meV per Ag on leaving the crystal's symmetry, under which the electrons share a degenerate level's orbitals equally. That comes from filling some of those orbitals rather than others, together with the distortion, and mostly from the filling if the atoms hardly move.", "The ground state's Fermi level lies about 0.6 eV below a gap of about 2.5 eV, with 3 holes between them for every 29 atoms. It is a half-metal, with its gap in the majority spin."]}}